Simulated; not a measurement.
{"film": "amorphous Ga–Sn oxide (Ga:Sn = 1:1)", "defect": "an oxygen vacancy", "series": "Oxygen vacancies in amorphous Ga–Sn oxide (Ga:Sn = 1:1), from site to site", "method": "Plane-wave PAW DFT in our DFT code, at the one k-point (¼, ¼, ¼) and at the film's own fixed lattice. r²SCAN found the structures, with the middle of a smooth cutoff at 330 eV in the searches and then at 540 eV. HSE06, DD-PBE0 and HISS are single points at those structures, at 510 eV. DD-PBE0 has 1/ε∞ = 0.279 of exact exchange, by the film's calculated ε∞, and HISS is a double range-separated hybrid. An even number of electrons was relaxed without spin, and then tested for a lower magnetic state in r²SCAN, but in the hybrids only at saddles with a narrow gap. \"HSE06, relaxed\" is no single point, but has each structure converged again in HSE06. At each charge DFT relaxed starting structures about the site, and for a full shell that stayed there a learned potential proposed more. The lowest form at the site was taken, which needn't be the lowest in the cell. Where hops were searched, it then settled, step by step, into any lower minimum that it reaches with its electrons kept, either over less than 0.2 eV or, if that minimum is no hop away, by a way no higher than its lowest hop. Values are for the settled form unless they say otherwise. A vacancy lies at that O site of the perfect film which is left over when all O are matched to those by the least movement, so it can move while trapped electrons stay on some of the same metals. An ionised one often settles at another site, and its main level then includes that move. Annealing, which wasn't done, would let an ionised one find lower sites and the glass close up further about it, and so raise its levels. Where no other start held two electrons, some moved metals or an O by 1 to 3 Å to make room for them, and how fast such a form arises is unknown. A formation energy has the Fermi level at the conduction edge, counts O from ½O₂ and H from ½H₂ at rest, and has Kumagai and Oba's correction for a charge's images. A level (q/q′) is the Fermi level at which those charges tie. Levels are counted from the same method's conduction edge in the perfect cell, with its atoms at rest, so a negative one is in the gap and a positive one in the band. That edge is at Γ, from a 2×2×2 mesh. Electrons that spread over more than a quarter of the atoms are the band's, and give no value. Atoms' shares and charges, lengths and harmonic wavenumbers are r²SCAN's. A free energy adds the ideal gas and three modes for each atom that comes or goes, and no other change in the film's vibrations or edges. To see whether the glass itself had relaxed, each full shell's form was undone, with any missing O put back in the best of up to 25 holes. A form one hop away wasn't, and may include such a gain. It's the end of one of the lowest few hops, and others may end lower. A metal counts as bonded to O and to H within 2.35 and 2.2 Å for Ga and 2.6 and 2.35 Å for Sn. A bond to O is broken or made if it passes that by 0.15 Å on both sides. Coordinates are in Å from the O, the vacant site, the H or the middle of two H.", "film's_making": "The film is modelled by 6 cubic and periodic cells of 154 atoms, with no surface and no hydrogen of their own. They're fully oxidised (Ga at +3, Sn at +4), so no cation dopes them, and they have no carriers. A learned potential cooled each from a melt, at 30 K/ps from 1,900 to 700 K, at no pressure. Its cations began mixed at random, and cells so small can't show whether they would separate. r²SCAN relaxed the cells to zero pressure, though a cube keeps a shear stress, mostly of 1 to 2 GPa, and aged them: it put a vacancy (neutral, and +2) or a proton at each O, or a hydride beside each metal atom, relaxed, undid that and relaxed again, and kept forms that were over 0.04 eV lower with no O–O or metal–metal bond. A wider search can still find lower ones. A sputtered or ALD film isn't made so, and its structure may differ.", "known_errors": "A random sample of defects was repeated, across some tens of amorphous oxides of In or Sn with various other cations. At the same structures, 34 r²SCAN levels differed in VASP by 0.03 eV, and 70 formation energies by 0.05 (root mean squares; 2 and 4% of the gap). From each method's conduction edge, 136 levels lay on average 0.53 eV higher in r²SCAN than in the RPA with G₀W₀'s edge, and 0.38 higher in HSE06 (20 and 14% of G₀W₀'s gap). DD-PBE0's and HISS's differed from the RPA's by 2 and 4% of it (root mean squares), though their gaps are 19 and 23% wider. None of those was a one-electron level, or that of a hydroxyl's own search. The following tests are of the same methods in amorphous In–Ga–Zn oxides, and not in this film. At 34 sites r²SCAN's search was repeated with twice the effort and another seed. Of their 60 forms, 49 kept their energy within 0.05 eV. Seven came out lower, by up to 0.4 eV (about 30% of r²SCAN's gap), and four higher, by up to 0.75. Forms in five compositions were relaxed again in cells eight times as large, in r²SCAN at the lower cutoff and with no new search. Some bare vacancies then gave their electrons to the band, and fell by 0.4 to 1.5 eV (30% of r²SCAN's gap or more), so the small cell can hold forms that a film wouldn't. They were all three neutral ones whose filled level lay within 0.3 eV of the conduction edge, three of 13 from there to 0.7, and seven of nine at +1 within 0.6, but none of 13 deeper forms. With electrons kept at the defect, 39 levels moved by 0.05 eV (root mean square; 4% of that gap), and 81 formation energies by 0.06, but 20 others, in which more than five atoms move over 0.5 Å, by 0.18 (15%). Where the ionised vacancy barely stays at its site, how far it settles depends on the search. ", "lab_check": "Nothing that this method gives for defects in this film has been checked against measurements. Against six measured amorphous oxides with Sn or Mg, HSE06's gaps were on average 31% too narrow, and HISS's and DD-PBE0's 12 and 15% off (root mean squares). What follows is of the same method in oxides of In, Ga and Zn alone. We found no measured thermodynamic level or formation energy of this defect in an amorphous film, so those and their trends with composition are unchecked. In crystalline ZnO, each method makes the vacancy deep, with no stable +1 charge, as is observed. Its filled level's depth there was 32% (1.0 eV) less than its absorption peak's energy in HSE06, which misses our bar of 0.8 eV, and 9 to 11% less in DD-PBE0 and HISS. With no bar set, 53 neutral vacancies' filled levels in amorphous InGaZnO₄ were compared with the mean optical depths of states in two sorts of transistor, which were put down to vacancies only by comparison with DFT. On average HSE06's were 17 and 31% too shallow, DD-PBE0's 36 and 13% too deep, and HISS's within 15%. HSE06's gap of amorphous InGaZnO₄ is 21% under measured ones, and DD-PBE0's and HISS's are 8 to 9% over.", "cell": {"atoms": "Ga28 Sn28 O98", "side_Å": 12.39, "film's_density_g/cm³": 5.95}, "site": "cell 6, site 150 (Ga2Sn), an O that was chosen at random, apart from its cell's others", "that_O_in_the_perfect_film": {"its_metals_(and_how_many_O_each_has)": "Ga at 1.88 Å (5 O), Ga at 1.90 Å (5 O), Sn at 2.09 Å (6 O)", "Bader_charge_e": -1.28, "electron's_potential_energy_over_the_mean_at_O_eV": 0.36, "atoms_within_3.5_Å_xyz": "O 0.00 0.00 0.00; Ga -1.87 -0.11 -0.19; Ga 0.97 0.75 1.44; Sn 0.04 -2.06 0.37; O -1.76 -1.46 1.20; O -1.32 -1.90 -1.26; O 2.43 0.82 -0.66; O 1.41 -1.49 1.78; O -2.15 1.44 0.91; O 1.59 -2.35 -0.90; O 0.62 2.74 1.03; O -0.21 0.61 2.95; Ga 2.66 -0.89 -1.53; O -1.04 0.66 -3.05; O 2.80 0.93 1.88"}, "cell's_gap_eV": {"r²SCAN": 1.59, "HSE06": 2.6, "DD-PBE0": 3.58, "HISS": 3.54, "HSE06, relaxed": 2.68}, "calculated_static_permittivity_in_the_correction": 12.2, "charges": [{"charge": "+2", "starting_structures": "27, of which 1 went to another place or bonding", "film's_change": {"furthest_move": "O by 0.80 Å", "move_over_0.5_Å": "2 O", "bonds_broken": "2 Ga–O", "bonds_made": "2 Ga–O"}, "atoms_within_3.5_Å_xyz": "O 1.66 0.69 -0.46; Ga 1.14 0.88 1.43; Sn 0.02 -2.22 0.37; Ga -2.32 -0.35 -0.09; O -1.82 1.28 0.81; O -1.32 -1.73 -1.18; O 1.34 -1.33 1.60; O -1.52 -1.44 1.33; O -0.10 0.64 2.89; O 1.51 -2.41 -0.93; O 0.65 2.78 1.07; Ga 2.55 -0.92 -1.50; O -1.04 0.69 -3.11; Ga 2.26 2.20 -1.46", "formation_energy_eV": {"r²SCAN": 3.1, "HSE06": 3.29, "DD-PBE0": 4.18, "HISS": 4.36, "HSE06, relaxed": 3.39}, "of_which_the_images'_correction_in_r²SCAN_eV": 0.44, "a_lower_form_one_hop_away": {"hop": "the vacancy moves", "barrier_in_r²SCAN_eV": 0.21, "formation_energy_eV": {"r²SCAN": 1.59, "HSE06": 1.68, "DD-PBE0": 2.52, "HISS": 2.48, "HSE06, relaxed": 1.78}}}, {"charge": "+1", "starting_structures": "8, of which 4 gave electrons to the conduction band", "trapped_electrons": {"of_the_highest_filled_level": "Sn with 5 O has 35% (and gains 0.53 e)"}, "film's_change": {"furthest_move": "Sn by 3.11 Å", "move_over_0.5_Å": "1 Sn, 2 Ga and 16 O", "bonds_broken": "5 Ga–O and 6 Sn–O", "bonds_made": "7 Ga–O and 6 Sn–O"}, "trapped_electrons'_Kohn–Sham_level_eV": {"r²SCAN": -0.73, "HSE06": -1.29, "DD-PBE0": -2.19, "HISS": -1.91, "HSE06, relaxed": -1.38}, "formation_energy_eV": {"r²SCAN": 4.89, "HSE06": 4.75, "DD-PBE0": 5.18, "HISS": 5.3, "HSE06, relaxed": 4.8}, "of_which_the_images'_correction_in_r²SCAN_eV": 0.17}, {"charge": "0", "starting_structures": "73, of which 38 gave electrons to the conduction band, 4 trapped their charge elsewhere in the film and 12 went to another place or bonding", "trapped_electrons": {"of_the_highest_filled_level": "Sn with 4 O has 30% (and gains 0.99 e)"}, "film's_change": {"furthest_move": "O by 1.37 Å", "move_over_0.5_Å": "2 O", "bonds_broken": "1 Ga–O and 2 Sn–O", "bonds_made": "2 Ga–O and 1 Sn–O"}, "atoms_within_3.5_Å_xyz": "O 1.62 0.76 -0.47; Ga 1.07 1.05 1.32; Ga -2.03 -0.27 -0.32; Sn 0.15 -2.03 0.64; O -1.82 1.34 0.68; O -1.14 -1.63 -1.28; O -1.88 -1.44 1.12; O -0.17 0.62 2.70; O 1.51 -2.43 -0.91; Ga 2.57 -0.98 -1.42; O 0.61 2.89 0.99; O -1.06 0.71 -3.04", "trapped_electrons'_Kohn–Sham_level_eV": {"r²SCAN": -0.58, "HSE06": -1.13, "DD-PBE0": -1.98, "HISS": -1.6, "HSE06, relaxed": -1.27}, "formation_energy_eV": {"r²SCAN": 4.4, "HSE06": 4.26, "DD-PBE0": 4.35, "HISS": 4.8, "HSE06, relaxed": 4.25}}], "level_(+2/0)_from_the_conduction_edge_eV": {"r²SCAN": 0.65, "HSE06": 0.48, "DD-PBE0": 0.09, "HISS": 0.22, "HSE06, relaxed": 0.43}, "that_level_with_the_lower_forms_one_hop_away_eV": {"r²SCAN": 1.4, "HSE06": 1.29, "DD-PBE0": 0.91, "HISS": 1.16, "HSE06, relaxed": 1.24}, "stable_charge_at_the_conduction_edge,_before_any_hop": {"r²SCAN": "+2", "HSE06": "+2", "DD-PBE0": "+2", "HISS": "+2", "HSE06, relaxed": "+2"}, "those_methods_agree_on_it": true, "levels_with_every_charge_at_the_chosen_site_eV": {"(+2/+1)": {"r²SCAN": 1.8, "HSE06": 1.46, "DD-PBE0": 1.0, "HISS": 0.93, "HSE06, relaxed": 1.42}, "(+1/0)": {"r²SCAN": -0.5, "HSE06": -0.5, "DD-PBE0": -0.83, "HISS": -0.5, "HSE06, relaxed": -0.55}}, "correlation_energy_U_there,_the_second_electron's_level_less_the_first's_eV": {"r²SCAN": -2.3, "HSE06": -1.96, "DD-PBE0": -1.84, "HISS": -1.43, "HSE06, relaxed": -1.97}, "notes": ["At charge 0, r²SCAN's search found a way under 0.2 eV high on which it gives electrons to the conduction band.", "At charge 0, a start whose charge was trapped further off, and so doesn't count as this defect's, lay 0.3 eV lower in the search.", "At charge 0, the first starts gave no form, so further ones moved metals or an O by 1 to 3 Å, and how fast this one arises is unknown.", "At charge 0, a start in which the vacancy went to another site lay 1.8 eV lower in the search."], "note_on_the_runs": "A run of rough relaxations has up to four, with the time of all and the steps of the longest.", "run_times": ["rough r²SCAN relaxations of a search, in our DFT code, 39 runs (153 to 154 atoms): 78 to 1,244 s each on 4 vCPUs (AMD EPYC, Intel Xeon).", "relaxations with a learned potential, and not DFT, 2 runs (153 atoms): 4 to 5 s each on one shared H100.", "r²SCAN relaxation and single point, in our DFT code, 4 runs (153 to 154 atoms): 163 to 354 s each on 8 vCPUs (AMD EPYC, Intel Xeon).", "single points in HSE06, DD-PBE0, HISS, with the search for lower states, in our DFT code, 4 runs (153 to 154 atoms): 556 to 3,065 s each on 16 vCPUs (AMD EPYC, Intel Xeon).", "HSE06 relaxation and single point, in our DFT code, 4 runs (153 to 154 atoms): 469 to 1,181 s each on 16 vCPUs (AMD EPYC, Intel Xeon).", "the molecule O₂ in each method, in our DFT code (2 atoms): 69 s on one H200.", "r²SCAN force constants by finite differences, in our DFT code (154 atoms): 168 s on 8 vCPUs (AMD EPYC).", "single points in r²SCAN, HSE06, DD-PBE0, HISS, with the search for lower states, in our DFT code (154 atoms): 6,032 s on 32 vCPUs (Intel Xeon).", "single points in HSE06, with the search for lower states, in our DFT code (154 atoms): 32 s on one H100."]}